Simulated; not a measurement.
{"formula": "CsRb2O", "space_group": "C2/c", "property": "relaxed structure and formation energy", "method": {"name": "r²SCAN+rVV10", "program": "dft"}, "notes": ["A learned potential took the relaxation's first steps, and DFT finished it. No distortion of lower symmetry was looked for, except any that an order of spins or orbitals brings, so the crystal may be unstable against one.", "The formation energy is relative to bcc Cs, bcc Rb and O₂ molecules.", "r²SCAN+rVV10 can choose the wrong magnetic order, or give one to a crystal that really has none."], "structure": {"cell": {"a": 9.372, "b": 12.596, "c": 7.491, "beta": 121.56}, "sites": [["Cs", "4c", 0.25, 0.25, 0], ["Rb", "8f", 0.1764, 0.0662, 0.5517], ["O", "4e", 0, 0.9168, 0.25]], "relaxed_in": "r²SCAN+rVV10", "before_relaxation": {"source": "a calculated one from the Alexandria database", "space_group": "C2/c", "cell": {"a": 9.183, "b": 13.06, "c": 7.603, "beta": 119.31}, "sites": [["Cs", "4c", 0.25, 0.25, 0], ["Rb", "8f", 0.1816, 0.0637, 0.5463], ["O", "4e", 0, 0.9181, 0.25]]}}, "values": {"formation_energy_eV_per_atom": -0.837, "cohesive_energy_eV_per_atom": 2.16, "band_gap_eV": 0.28, "gap_is_direct": false, "least_direct_gap_eV": 0.39, "density_g_per_cm3": 2.82, "volume_Å3_per_atom": 47.1, "magnetic_order": "antiferromagnetic", "kind_of_order_is_decided_in_this_method": true, "net_moment_μB_per_formula_unit": 0.0, "dimensions_of_bonding": 3, "is_polar": false, "nearest_neighbours_Å": {"Rb–O": 2.73, "Cs–O": 2.97}, "neighbours": {"Cs": "2 O at 2.97 Å (180° apart)", "Rb": "2 O at 2.73 and 2.75 Å (103° apart)", "O": "4 Rb (2 at 2.73 and 2 at 2.75 Å) and 2 Cs at 2.97 Å [ORb₄Cs₂ octahedron, angles 77 to 102°]"}, "shortest_distances_of_other_pairs_Å": {"Rb–Rb": 3.41, "Cs–Rb": 3.83}, "energy_above_hull_meV_per_atom": null}, "notes_on_the_results": {"notes": ["The energy above the hull has no value, since the competing phases weren't searched for spins that no one atom holds, which could lower them too. Nor were the elements, so the formation energy may be too low. The crystal's state without spin lies at least 52 meV per atom above the hull, by our list of measured and predicted phases in the same method, and perhaps much more.", "The spin density's absolute value adds up to 0.47 μB per formula unit, and the moments within atomic spheres, without their signs, to 0.02. Before it's relaxed, this state lies 12.8 meV per atom below the one without spin. DFT often gives a crystal a spread spin that the real one lacks, so that spin, and any gap that it opens, may not be real.", "The band gap is indirect, from a point near k = (0.53, 0, −0.68) to the zone-boundary point k = (0.5, 0.5, −0.5). At their nearest, the two edges' k-points lie 0.30 Å⁻¹ apart. The least direct gap lies at the zone-boundary point k = (0.5, 0.5, −0.5). Here k is in the reciprocal axes of the conventional cell."], "on_the_method": {"known_error": "On compounds with a large volume per atom in our tests, it missed measured formation enthalpies by 0.06 eV per atom and volumes by 1.7% on average. Its competing phases and elements may have used any of our builds. Put on one zero, their energies agreed within 0.13 meV per atom in nine of ten, but about one magnetic run in fifty ended in another state."}}, "run_times": {"relaxation_and_ground_state": ["The learned potential PET-MAD, first guess at the structure, which DFT may not use (8 atoms): 8 s on 4 vCPUs (AMD EPYC).", "r²SCAN+rVV10 single point, 2 runs (8 atoms): 17 s (90 k-points, light settings) and 20 s (3×3×3 k-mesh, spin-polarised) on 4 vCPUs (Intel Xeon).", "r²SCAN+rVV10 single point (8 atoms, 90 k-points, spin-polarised, light settings): 8 s on 16 vCPUs (Intel Xeon).", "r²SCAN+rVV10 relaxation, 2 runs (8 atoms): 8 s (105 k-points, 7 steps) and 12 s (252 k-points, 5 steps) on 16 vCPUs (AMD EPYC).", "r²SCAN+rVV10 single point, 22 runs: from 29 s (8 atoms, 252 k-points) to 18 min (8 atoms, 252 k-points, spin-polarised) on 4 vCPUs (Intel Xeon), summing to 61 min.", "r²SCAN+rVV10 relaxation (8 atoms, 252 k-points, spin-polarised, 6 steps): 91 s on 16 vCPUs (Intel Xeon).", "r²SCAN+rVV10 single point with band energies, 3 runs (8 atoms, 252 k-points, spin-polarised): from 3.1 min (bands at 90 k-points) to 3.8 min (bands at 15 k-points) on 4 vCPUs (Intel Xeon), summing to 11 min.", "Together these used 5.4 vCPU-hours."]}}